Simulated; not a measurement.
{"formula": "Na2Mn(SO4)2·4H2O", "space_group": "P2_1/c", "property": "electronic permittivity and Born charges", "method": {"name": "HSE06 perturbation theory, with the ions held, on the structure from r²SCAN+U (U = 1.7 eV on Mn), in its magnetic order", "program": "dft", "known_error": "In our tests of HSE06 on 15 magnetic insulators, beside four in which it gave no value or didn't finish, the electronic permittivity was typically 6% from the measured one, and no crystal's mean error was much over 10%, except in two compounds of Eu, whose values were 20 and 51% too high, but no tested crystal was molecular or hydrogen-bonded."}, "notes": ["The indices and the reflectance, at normal incidence, hold well below the gap and above the vibrations, and the polarisability is by Clausius and Mossotti's relation. A single permittivity is a mean over directions, and the single index and the reflectance follow from the mean electronic permittivity. The principal indices are listed lowest first, and the birefringence is their spread.", "Tensors have x along a and y in the plane of a and b, and a Born tensor is that of the atom at its site's listed position, with a row for each direction of the field. An element's sites are numbered in the structure's order.", "The structure's stability wasn't tested in HSE06.", "The remaining notes are on the crystal's structure and ground state.", "In our tests on oxides of divalent Mn or Ni, the gap in r²SCAN with a U was mostly too narrow, by up to 1.8 eV.", "r²SCAN+U can choose the wrong magnetic order, or give one to a crystal that really has none."], "caution": "The crystal's structure or ground state is in some doubt; see the notes after the results.", "structure": {"cell": {"a": 5.479, "b": 8.338, "c": 11.187, "beta": 99.38}, "sites": [["Na", "4e", 0.1213, 0.0752, 0.3652], ["Mn", "2a", 0, 0, 0], ["H", "4e", 0.2439, 0.7173, 0.0142], ["H", "4e", 0.2212, 0.6426, 0.3363], ["H", "4e", 0.2375, 0.0448, 0.8112], ["H", "4e", 0.3366, 0.7066, 0.6386], ["S", "4e", 0.3806, 0.2089, 0.6364], ["O", "4e", 0.1261, 0.5421, 0.3281], ["O", "4e", 0.1862, 0.7216, 0.5789], ["O", "4e", 0.2148, 0.0833, 0.5785], ["O", "4e", 0.3259, 0.1353, 0.0743], ["O", "4e", 0.3556, 0.2242, 0.767], ["O", "4e", 0.3559, 0.6682, 0.8691]], "relaxed_in": "r²SCAN+U (U = 1.7 eV on Mn)", "starting_structure": "a measured one from the Crystallography Open Database"}, "values": {"electronic_permittivity": 2.25, "refractive_index": 1.5, "principal_refractive_indices": [1.496, 1.5, 1.503], "birefringence": 0.007, "reflectance_below_the_gap": 0.04, "electronic_polarisability_Å3_per_formula_unit": 17.7, "electronic_permittivity_tensor": [[2.25, 0, 0.01], [0, 2.25, 0], [0.01, 0, 2.25]], "born_charges_e": [{"site": "Na", "mean": 1.14, "tensor": [[1.15, -0.03, 0.01], [0.03, 1.14, 0.04], [-0.01, -0.03, 1.14]]}, {"site": "Mn", "mean": 2.33, "tensor": [[2.37, -0.05, 0.02], [0.32, 2.34, 0.2], [0.22, 0.17, 2.28]]}, {"site": "H1", "mean": 0.58, "tensor": [[0.51, -0.09, -0.35], [-0.02, 0.47, 0.09], [-0.23, 0.14, 0.75]]}, {"site": "H2", "mean": 0.59, "tensor": [[0.52, 0.48, 0.11], [0.31, 0.9, 0.09], [0.08, 0.08, 0.36]]}, {"site": "H3", "mean": 0.63, "tensor": [[0.46, 0.37, -0.12], [0.33, 0.9, -0.23], [-0.23, -0.44, 0.52]]}, {"site": "H4", "mean": 0.58, "tensor": [[0.6, -0.04, 0.32], [0, 0.34, 0.06], [0.44, 0, 0.79]]}, {"site": "S", "mean": 3.38, "tensor": [[3.39, -0.22, 0.17], [0.36, 3.26, -0.33], [-0.18, -0.15, 3.48]]}, {"site": "O1", "mean": -1.14, "tensor": [[-0.97, -0.09, 0.2], [0.05, -1.31, -0.1], [0.23, -0.2, -1.13]]}, {"site": "O2", "mean": -1.08, "tensor": [[-0.95, -0.16, -0.07], [-0.09, -1.05, -0.12], [-0.18, -0.02, -1.23]]}, {"site": "O3", "mean": -1.35, "tensor": [[-1.29, -0.4, -0.29], [-0.52, -1.54, -0.34], [-0.23, -0.3, -1.22]]}, {"site": "O4", "mean": -1.46, "tensor": [[-1.19, -0.44, -0.29], [-0.34, -1.94, -0.65], [-0.23, -0.63, -1.26]]}, {"site": "O5", "mean": -1.52, "tensor": [[-1.19, -0.06, 0.18], [-0.15, -1.12, 0.19], [0.24, 0.1, -2.26]]}, {"site": "O6", "mean": -1.51, "tensor": [[-2.21, -0.12, 0.13], [0.01, -1.23, -0.03], [0.21, -0.01, -1.09]]}]}, "ground_state": {"method": "r²SCAN+U", "program": "dft", "energy_above_hull_meV_per_atom": 0, "magnetic_order": "ferromagnetic", "kind_of_order_is_decided_in_this_method": false}, "notes_on_the_results": {"notes": ["The remaining notes are on the crystal's structure and ground state.", "The magnetic order is undecided, since the lowest states are too close to rank with confidence.", "The gap depends on the order: in r²SCAN+U and on the same k-points, another state, with opposed spins and no net moment, has a gap that is 0.11 eV wider."]}, "run_times": {"this_property": ["HSE06 single point (50 atoms, 6 k-points, spin-polarised): 55 s on 16 vCPUs (Intel Xeon).", "HSE06 DFPT permittivity and Born charges with their ground state (50 atoms, 6 k-points, further k-points of its own for the field's response, spin-polarised): 8.5 min on 32 vCPUs (Intel Xeon).", "Together these used 4.8 vCPU-hours."]}}